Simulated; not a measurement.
{"material": "Hf₂Si on GaN(0001)", "family": "contacts to nitride semiconductors", "design": {"semiconductor": "GaN", "face": "(0001)", "contact": "Hf2Si"}, "name": "Hf₂Si on GaN(0001)", "semiconductor": "GaN", "semiconductor_face": "(0001)", "contact": "Hf2Si", "contact_structure": "CuAl₂ type", "contact_space_group": "I4/mcm", "spin": "none, so any magnetic order is left out", "terminating_element": null, "segregated_element": null, "method": "Periodic cells of alternating semiconductor and contact, each with two interfaces and its own orientation of the contact, which takes the strain. The learned potential PET-MAD chose each cell's endings and arrangement. Our DFT code then relaxed all but the semiconductor's middle in r²SCAN (PAW, 480 eV). A barrier joins r²SCAN's Fermi level to the bulk's HSE06 band edges through the electrostatic potential in that middle, with spin–orbit coupling in the valence edge. It is the named face's, and the interface energy is the mean of that face's and the opposite one's. The interface energy is against the bulk semiconductor and the strained contact, whose strain energy is the learned potential's, at the chemical potentials given, which are in the middle of any range that is left free, and against the pure element for any added atoms. That with no reservoir has each cell at the potentials that favour it least, of those that the two crystals allow. A relaxation has settled once its forces are under 0.12 eV/Å and the next step promises under 0.03 eV, or once they are under 0.35 eV/Å and two steps have gained under 0.03 eV.", "check_against_measurements": {"summary": "This method failed its comparison with measurements on such contacts. Against published electron barriers of 13 contacts on GaN and AlN, it was 1.16 eV off (root mean square), though studies of n-type and p-type layers differ by more than that among themselves. Within one study, the difference between two contacts was 1.00 eV off, which is worse than the 0.42 eV of predicting none. AlGaN₂, BN, most compounds and interface energies are unchecked. That comparison came before the search was made to favour stoichiometric faces, and a rerun of most of its cases was still worse than predicting none. The calculated gaps of GaN and AlN are 3.15 and 5.61 eV, against a measured 3.43 (Liu et al., MRS Proceedings) and 6.02 (Physical Review B 82, 075208, 2010). So these values are this method's, and aren't known to be a real contact's.", "properties": {}}, "notes": ["on this polar face the barrier is rough, as the potential's slope in the semiconductor's middle is followed in a straight line to the face", "every interface is clean and at 0 K; the search lets the outer 3 to 4 Å of each crystal mix, which for a reactive metal can take up most or all of the contact, as that may be only 11 Å thick", "the search is short and can miss the lowest arrangement, and the barriers have no image lowering or band bending", "the k-mesh is shifted to leave out the zone's centre, so states at a band's very edge aren't sampled; a negative barrier means that the Fermi level lies in the band, and its size is rough", "VASP supplied the band edges' small steps from the k-mesh to the true extrema, and the spin–orbit shift", "in choosing the cells, any more or less N than a stoichiometric face has was priced at whichever end of the semiconductor's range of chemical potentials favours it least", "the search could add or remove outer atoms, so the element that meets the contact needn't be the one that usually ends this face"], "caution": "Some of these results are doubtful; see the notes after them.", "electron_barrier_eV": 1.31, "hole_barrier_eV": 1.84, "hse06_band_gap_eV": 3.15, "interface_energy_J_per_m2": -2.21, "interface_energy_with_no_reservoir_J_per_m2": -0.71, "values_are": "means over the cells", "cells_without_a_result": 0, "barrier_standard_error_eV": 0.27, "barrier_standard_error_is": "from the 0.27 eV by which such a contact's cells usually scatter", "chemical_potentials_against_the_elements_eV": {"Ga": -0.65, "N": -0.65, "Hf": -0.59, "Si": -1.18}, "cells": [{"contact_face": "(110)", "contact_strains_percent": [6.8, 3.1], "area_angstrom2": 26.4, "formula": "Ga24Hf17N27Si6", "electron_barrier_eV": 1.31, "hole_barrier_eV": 1.84, "interface_energy_J_per_m2": -2.21, "rough_electron_barrier_at_the_opposite_face_eV": 0.89, "depth_of_the_deepest_atom_whose_bonding_differs_from_the_bulks_angstrom": 5.2, "k_mesh": [6, 6, 1], "largest_force_eV_per_angstrom": 0.021, "relaxation_settled": true, "thickest_mixed_layer_angstrom": 1.4, "contact_atoms": 23, "contact_atoms_over_3.6_angstrom_from_the_semiconductors": 10, "structure_from_the_learned_potential": {"lattice_angstrom": [[0.0, 5.523, 0.0], [-4.783, -2.761, 0.0], [-0.659, -0.381, 40.309]], "species": ["Hf", "Si", "Si", "Hf", "Hf", "Hf", "N", "N", "N", "Hf", "Ga", "Ga", "Ga", "N", "N", "N", "Ga", "Ga", "Ga", "N", "N", "N", "Ga", "Ga", "Ga", "N", "N", "N", "Ga", "Ga", "Ga", "N", "N", "N", "Ga", "Ga", "Ga", "N", "N", "N", "Ga", "Ga", "Ga", "N", "N", "N", "Ga", "Ga", "Ga", "Ga", "Ga", "Ga", "N", "N", "N", "Hf", "Hf", "N", "N", "N", "Hf", "Hf", "Hf", "Si", "Si", "Hf", "Hf", "Hf", "Hf", "Si", "Si", "Hf", "Hf", "Hf"], "cartesian_positions_angstrom": [[-3.95, 1.412, -17.135], [-1.626, -0.073, -16.44], [-4.069, -1.358, -16.441], [-1.632, 2.744, -15.272], [0.02, -0.011, -14.153], [-3.19, 0.027, -14.146], [-3.002, 3.599, -13.476], [-1.572, 1.123, -13.474], [-0.156, 3.596, -13.44], [-1.59, 2.764, -12.247], [-4.722, -0.957, -10.064], [-3.241, 1.808, -10.067], [-1.592, -0.861, -10.061], [-4.772, -0.925, -8.095], [-3.194, 1.838, -8.098], [-1.593, -0.912, -8.094], [-1.592, 2.761, -7.468], [-3.186, 0.002, -7.451], [-4.78, -2.761, -7.451], [-3.187, -0.001, -5.506], [0.003, 0.001, -5.506], [-1.594, 2.762, -5.518], [-0.0, 1.842, -4.865], [-1.592, -0.92, -4.865], [-3.186, 1.841, -4.865], [0.0, 1.841, -2.917], [-1.594, -0.92, -2.917], [-3.188, 1.841, -2.917], [-3.188, 0.0, -2.277], [0.0, 0.0, -2.277], [-1.594, 2.761, -2.277], [-3.188, 0.0, -0.32], [0.0, 0.0, -0.32], [-1.594, 2.761, -0.32], [0.0, 1.841, 0.32], [-1.594, -0.92, 0.32], [-3.188, 1.841, 0.32], [0.0, 1.841, 2.277], [-1.594, -0.92, 2.277], [-3.188, 1.841, 2.277], [-3.188, 0.0, 2.917], [0.0, 0.0, 2.917], [-1.594, 2.761, 2.917], [-3.191, -0.002, 4.888], [-0.003, -0.001, 4.888], [-1.599, 2.759, 4.858], [-0.014, 1.846, 5.535], [-1.596, -0.935, 5.534], [-3.181, 1.845, 5.536], [-0.1, 1.874, 8.044], [-1.609, 4.493, 8.043], [-3.084, 1.897, 8.044], [-4.664, 0.989, 9.067], [-1.595, 0.781, 9.064], [-3.309, -1.773, 9.068], [-3.231, 0.008, 10.387], [-0.011, 5.478, 10.39], [-4.634, -0.976, 11.692], [-1.57, -0.763, 11.696], [-3.309, 1.772, 11.771], [-1.525, 1.078, 12.791], [-3.02, 3.665, 12.793], [-4.702, 0.975, 13.507], [-2.349, -0.365, 14.935], [-4.683, -1.841, 14.936], [-2.248, 2.391, 15.636], [-0.675, 5.038, 17.171], [-3.949, -0.33, 17.172], [-2.302, 2.362, 18.609], [-4.696, -1.784, 19.414], [-2.304, -0.402, 19.414], [-4.695, 0.98, 20.206], [-3.061, 3.652, 21.661], [-1.56, 1.056, 21.662]]}, "structure_relaxed_in_r2scan": {"lattice_angstrom": [[0.0, 5.523, 0.0], [-4.783, -2.761, 0.0], [-0.637, -0.385, 40.217]], "species": ["Hf", "Si", "Si", "Hf", "Hf", "Hf", "N", "N", "N", "Hf", "Ga", "Ga", "Ga", "N", "N", "N", "Ga", "Ga", "Ga", "N", "N", "N", "Ga", "Ga", "Ga", "N", "N", "N", "Ga", "Ga", "Ga", "N", "N", "N", "Ga", "Ga", "Ga", "N", "N", "N", "Ga", "Ga", "Ga", "N", "N", "N", "Ga", "Ga", "Ga", "Ga", "Ga", "Ga", "N", "N", "N", "Hf", "Hf", "N", "N", "N", "Hf", "Hf", "Hf", "Si", "Si", "Hf", "Hf", "Hf", "Hf", "Si", "Si", "Hf", "Hf", "Hf"], "cartesian_positions_angstrom": [[-3.986, 1.406, -17.127], [-1.645, -0.06, -16.39], [-4.093, -1.356, -16.392], [-1.638, 2.762, -15.243], [-0.015, 0.007, -14.094], [-3.213, 0.029, -14.093], [-3.036, 3.603, -13.45], [-1.611, 1.138, -13.449], [-0.224, 3.58, -13.497], [-1.623, 2.781, -12.222], [-4.742, -0.944, -10.057], [-3.261, 1.783, -10.062], [-1.578, -0.825, -10.061], [-4.773, -0.925, -8.093], [-3.2, 1.836, -8.093], [-1.595, -0.907, -8.093], [-1.598, 2.764, -7.482], [-3.189, 0.001, -7.447], [-4.784, -2.76, -7.447], [-3.187, -0.001, -5.499], [0.002, -0.0, -5.499], [-1.593, 2.761, -5.52], [-0.002, 1.842, -4.868], [-1.592, -0.924, -4.868], [-3.184, 1.841, -4.868], [0.0, 1.841, -2.917], [-1.594, -0.92, -2.917], [-3.188, 1.841, -2.917], [-3.188, 0.0, -2.277], [0.0, 0.0, -2.277], [-1.594, 2.761, -2.277], [-3.188, 0.0, -0.32], [0.0, 0.0, -0.32], [-1.594, 2.761, -0.32], [0.0, 1.841, 0.32], [-1.594, -0.92, 0.32], [-3.188, 1.841, 0.32], [0.0, 1.841, 2.277], [-1.594, -0.92, 2.277], [-3.188, 1.841, 2.277], [-3.188, 0.0, 2.917], [0.0, 0.0, 2.917], [-1.594, 2.761, 2.917], [-3.189, -0.0, 4.877], [-0.001, 0.001, 4.877], [-1.596, 2.761, 4.85], [-0.012, 1.849, 5.535], [-1.594, -0.934, 5.535], [-3.179, 1.847, 5.536], [-0.087, 1.87, 8.025], [-1.614, 4.514, 8.025], [-3.099, 1.894, 8.025], [-4.668, 0.988, 9.034], [-1.594, 0.789, 9.018], [-3.304, -1.774, 9.018], [-3.229, 0.013, 10.392], [-0.011, 5.483, 10.392], [-4.624, -0.982, 11.668], [-1.571, -0.75, 11.665], [-3.313, 1.77, 11.768], [-1.517, 1.075, 12.808], [-3.017, 3.675, 12.808], [-4.679, 0.981, 13.468], [-2.338, -0.373, 14.936], [-4.683, -1.838, 14.935], [-2.265, 2.374, 15.639], [-0.665, 5.039, 17.17], [-3.942, -0.33, 17.168], [-2.3, 2.357, 18.572], [-4.689, -1.787, 19.387], [-2.306, -0.405, 19.39], [-4.702, 0.97, 20.174], [-3.055, 3.654, 21.624], [-1.552, 1.06, 21.616]]}}], "notes_on_the_results": {"notes": ["in cell 1 one or more of the contact's atoms have at least four N neighbours, as in their nitride, which the mixed layer's thickness can miss; the barrier is that of this reacted interface", "in cell 1 the two interfaces together hold much more N than the semiconductor's formula gives, as the search could add and remove atoms; a real contact with less N to draw on could have another barrier", "a negative interface energy may mean that the two crystals gain by reacting, or may come from where a free chemical potential was put in its range. The barrier is that of the arrangements found, and another search could give a different one", "the search could add or remove atoms at the chemical potentials given, as if from a reservoir, and the interface energy includes what that gained; had the two crystals been their only source, with pure elements left over, the same cells would give −0.71 J/m², or less if those elements reacted in turn"]}, "run_times": ["structure search with the learned potential PET-MAD, 3 runs (74 to 132 atoms): 322 to 742 s each on 16 vCPUs (AMD EPYC, Intel Xeon).", "r²SCAN relaxation in our DFT code (74 atoms): 269 s on 16 vCPUs (AMD EPYC).", "r²SCAN single point in our DFT code (74 atoms): 205 s on 16 vCPUs (AMD EPYC)."]}